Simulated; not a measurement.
{"material": "amorphous SiO₂/largely crystalline HfO₂ with an oxide layer of 75% Gd and 25% Mg", "family": "dipole layers between amorphous silica and largely crystalline hafnia", "design": {"dopant": "Gd", "codopant": "Mg", "share": 25}, "added_cations_1e14_per_cm2": {"Gd": 5.44, "Mg": 1.81}, "method": "Learned potentials made this structure. NEP89 quenched the two films, and PET-MAD relaxed them, and then, with every mass set to 25 u, melted the middle of the stack at 5000 K, held it at 3200 K for 4.5 ps, cooled it to 1400 K in 9 ps and then to 100 K, and relaxed it. r²SCAN in VASP at 420 eV (PAW, Γ point, dipole correction) then relaxed it for up to 12 steps, towards 0.12 eV/Å. Atoms tagged 0 stayed where the potentials put them, and those tagged 2 moved as one body. A threshold shift is the vacuum step of a blank, which is the same stack with a layer of HfO₂, less this stack's. The learned potential is poor for open 4f shells, so it melted Y in place of Gd, and only the DFT relaxation tells the two apart. There Gd is trivalent, with its 4f electrons held in the core, so their levels are left out of the gap. Our DFT code has no PAW file of Eu, Gd or Yb with 4f in the core, so VASP calculated these cells. The undoped ones are our DFT code's.", "check_against_measurements": "This method missed its check: for six elements, differences between mean shifts were 0.32 V off, where 0.25 was allowed and predicting no change gives 0.44. That supports a large change's direction, and not its size. The other quantities are unchecked. Measured with Gd alone, in other stacks: about −0.35 V from a cap of unknown dose, though +0.11 V without the gate's silicon overlayer (Caraveo-Frescas et al., Applied Physics Letters, 2012).", "limits": "There is no silicon channel, gate metal or fixed charge, and the layer was put at the interface by hand. The potentials have no explicit long-range electrostatics. PET-MAD's energies favour large dipoles more than r²SCAN's do, so it probably exaggerates differences between layers. The slab's free faces can set its gap. The melt's height is fixed by an assumed volume for each oxide, which the added thickness mostly repeats.", "note": "This is one small glass. Its step scatters from glass to glass by 0.6 to 1.2 V, depending on the layer, so only the mean of many is a prediction. A state's shares are of its weight inside VASP's PAW spheres, and another division would give other shares.", "zero_of_the_shifts": "The blank only adds HfO₂ to HfO₂, which should shift nothing, yet its vacuum step lies 0.26 ± 0.05 V from that of the stack with no layer, for an unknown cause. So the zero of these shifts is unsure by about that much, and those from the blank were mostly more negative than the measured ones.", "threshold_shift_of_all_cells_V": {"mean": -0.456, "standard_error": 0.075, "cells": 126, "mean_from_the_stack_with_no_layer": -0.186}, "r2SCAN": {"vacuum_step_hafnia_less_silica_eV": 0.69, "slab_gap_eV": 3.362, "highest_filled_state_shares": {"O": 0.94, "Si": 0.0, "Hf": 0.06, "Gd": 0.0, "Mg": 0.0}, "lowest_empty_state_shares": {"O": 0.5, "Si": 0.33, "Hf": 0.01, "Gd": 0.15, "Mg": 0.01}, "threshold_shift_V": -2.059, "largest_force_left_eV_per_angstrom": 0.083, "dopants": {"Gd": {"effective_coordination_number": 5.21, "oxygen_bond_angstrom": 2.283, "share_of_its_oxygens_on_Si": 0.62, "share_of_its_oxygens_on_Hf": 0.55}, "Mg": {"effective_coordination_number": 3.89, "oxygen_bond_angstrom": 2.012, "share_of_its_oxygens_on_Si": 0.43, "share_of_its_oxygens_on_Hf": 0.57}}, "Si_O_Si_bridges": 39, "oxygens_on_one_Si": 18, "O_O_bonds": 0}, "structure_from_the_learned_potentials": {"cell_angstrom": [10.5, 10.5, 29.0], "elements": "O O Si O O O O Si Si O O Si O O O Si O O Si Si Si O O Si O O O Si O O Si Si O O O O O Si Si O O O Si Si O O Si O O Si O O O O O O O O O Si O Si Si O O O O Si Si O O Si Hf O O O Hf Hf O O O Hf O Hf O Hf Hf O O Hf Hf O O O O Hf O O O O Hf Hf O Hf Hf O O O O O O O O O Hf Hf Hf Hf O O O O O Hf O O Hf O O O O Hf O O O Hf Hf O O O Hf O O O O Gd Gd Mg O Gd O O O O O Mg Gd Gd Gd O O O O", "tags": "1000101110101100011011011111001100111011010100010001010111100101000010001122121211112122222221222112121221121122111212221221111111121222112212211111111111111111111", "positions_angstrom": [[8.744, 1.618, 11.14], [0.514, 7.755, 8.035], [7.578, 5.099, 6.073], [5.448, 2.96, 7.428], [5.888, 0.999, 10.585], [6.96, 9.418, 5.856], [7.833, 9.784, 10.155], [1.413, 10.247, 11.693], [3.478, 0.04, 9.449], [1.35, 4.02, 5.489], [9.558, 4.926, 14.189], [0.034, 3.964, 6.473], [0.01, 10.162, 10.848], [2.978, 7.601, 14.231], [3.249, 5.728, 5.719], [6.077, 6.374, 8.327], [7.47, 6.648, 5.5], [9.589, 6.373, 9.508], [9.152, 0.336, 10.235], [3.808, 7.034, 6.483], [5.862, 2.293, 13.205], [5.951, 0.667, 13.111], [5.039, 7.69, 5.655], [5.327, 9.753, 13.6], [2.508, 4.265, 11.709], [8.596, 7.247, 13.397], [1.389, 0.691, 12.987], [3.114, 8.035, 12.726], [6.71, 7.757, 7.76], [0.316, 5.029, 7.665], [6.3, 10.263, 9.707], [9.536, 5.963, 12.946], [4.504, 6.445, 7.857], [2.979, 3.756, 7.56], [4.408, 10.166, 14.859], [2.672, 0.388, 10.83], [8.436, 4.007, 9.531], [4.164, 3.02, 8.384], [8.376, 5.478, 10.089], [6.571, 8.682, 13.921], [4.05, 3.232, 5.236], [1.66, 5.965, 9.816], [5.555, 2.891, 5.821], [6.964, 7.032, 13.922], [9.461, 0.794, 8.667], [3.743, 1.508, 8.793], [9.966, 0.881, 7.138], [4.812, 9.539, 9.512], [0.534, 10.145, 6.825], [2.902, 4.169, 5.969], [2.411, 9.718, 8.565], [6.737, 6.117, 9.873], [6.595, 4.036, 5.309], [7.017, 2.698, 14.282], [0.008, 2.388, 6.861], [4.368, 7.112, 18.662], [4.418, 8.989, 12.484], [3.203, 6.645, 11.79], [0.542, 6.154, 12.304], [0.559, 6.25, 8.676], [9.084, 4.483, 5.908], [5.547, 8.097, 18.22], [1.488, 8.949, 7.479], [4.76, 3.806, 9.685], [8.576, 0.774, 6.328], [6.12, 1.372, 5.646], [6.996, 5.216, 7.609], [7.029, 0.372, 6.582], [1.856, 5.716, 11.426], [2.605, 8.134, 6.593], [6.599, 0.377, 8.207], [6.583, 7.89, 6.136], [5.076, 10.497, 16.683], [5.252, 1.984, 19.649], [6.473, 5.545, 23.755], [1.554, 0.297, 21.949], [4.235, 3.699, 19.635], [2.665, 9.044, 22.231], [2.144, 7.67, 17.429], [9.331, 3.795, 21.751], [8.088, 2.091, 20.158], [1.548, 2.084, 18.245], [5.188, 8.342, 16.633], [9.069, 3.492, 18.983], [4.031, 2.047, 23.72], [0.601, 8.917, 17.435], [0.078, 0.294, 23.337], [4.084, 0.298, 21.755], [9.279, 2.046, 23.711], [2.668, 2.047, 22.24], [7.915, 5.544, 22.228], [9.278, 5.55, 23.707], [6.474, 9.04, 23.756], [1.668, 2.111, 16.018], [1.222, 2.045, 23.764], [5.329, 0.291, 23.34], [4.081, 3.794, 21.756], [8.383, 9.212, 20.024], [0.572, 0.112, 18.453], [6.8, 3.792, 21.949], [2.532, 7.284, 19.492], [5.328, 7.292, 23.334], [0.13, 3.624, 17.539], [5.329, 3.793, 23.341], [7.917, 2.044, 22.233], [5.558, 1.965, 16.46], [3.09, 3.443, 17.985], [1.551, 3.795, 21.95], [9.363, 1.984, 15.069], [6.95, 7.268, 18.356], [9.328, 7.294, 21.744], [6.801, 0.293, 21.946], [2.198, 4.852, 15.512], [0.662, 3.038, 13.605], [0.536, 3.821, 15.474], [0.076, 3.795, 23.339], [7.669, 1.965, 16.241], [2.665, 5.546, 22.234], [1.22, 5.547, 23.758], [9.332, 0.298, 21.749], [4.321, 2.878, 13.448], [4.079, 7.292, 21.75], [6.474, 2.041, 23.76], [4.108, 0.411, 19.678], [7.144, 10.457, 16.165], [5.751, 4.678, 18.898], [9.322, 0.572, 19.617], [9.295, 8.052, 17.462], [5.016, 5.099, 16.204], [2.905, 9.137, 20.125], [0.472, 7.721, 19.324], [0.076, 7.294, 23.331], [5.54, 9.65, 18.735], [1.548, 7.295, 21.939], [4.031, 9.042, 23.706], [7.915, 9.043, 22.226], [6.609, 5.415, 17.327], [7.248, 6.735, 15.499], [6.799, 7.294, 21.938], [1.223, 9.041, 23.756], [9.014, 7.396, 19.429], [9.28, 9.045, 23.701], [4.029, 5.547, 23.711], [6.386, 3.218, 11.93], [7.879, 3.876, 17.182], [3.813, 3.246, 15.941], [8.966, 2.9, 13.037], [0.572, 0.876, 14.816], [8.643, 5.416, 19.593], [8.382, 8.797, 15.641], [10.49, 9.616, 15.643], [2.7, 1.933, 20.048], [0.081, 2.279, 19.667], [1.799, 8.73, 12.08], [8.691, 1.448, 17.885], [2.292, 2.531, 12.705], [4.788, 4.801, 11.802], [3.514, 6.73, 16.046], [6.826, 2.688, 9.774], [3.381, 0.545, 17.739], [5.979, 6.127, 13.081], [8.642, 5.264, 11.741], [2.789, 5.411, 20.124]]}, "structure_after_r2SCAN": {"cell_angstrom": [10.5, 10.5, 29.0], "elements": "O O Si O O O O Si Si O O Si O O O Si O O Si Si Si O O Si O O O Si O O Si Si O O O O O Si Si O O O Si Si O O Si O O Si O O O O O O O O O Si O Si Si O O O O Si Si O O Si Hf O O O Hf Hf O O O Hf O Hf O Hf Hf O O Hf Hf O O O O Hf O O O O Hf Hf O Hf Hf O O O O O O O O O Hf Hf Hf Hf O O O O O Hf O O Hf O O O O Hf O O O Hf Hf O O O Hf O O O O Gd Gd Mg O Gd O O O O O Mg Gd Gd Gd O O O O", "tags": "1000101110101100011011011111001100111011010100010001010111100101000010001122121211112122222221222112121221121122111212221221111111121222112212211111111111111111111", "positions_angstrom": [[8.677, 1.619, 11.055], [0.514, 7.755, 8.035], [7.578, 5.099, 6.073], [5.448, 2.96, 7.428], [5.836, 1.014, 10.545], [6.96, 9.418, 5.856], [7.798, 9.76, 10.142], [1.375, 10.296, 11.657], [3.475, 0.045, 9.452], [1.35, 4.02, 5.489], [9.55, 5.089, 14.16], [0.034, 3.964, 6.473], [-0.03, 10.161, 10.826], [3.023, 7.738, 14.144], [3.249, 5.728, 5.719], [6.077, 6.374, 8.327], [7.47, 6.648, 5.5], [9.584, 6.404, 9.48], [9.113, 0.315, 10.217], [3.808, 7.034, 6.483], [5.863, 2.352, 13.094], [6.008, 0.734, 13.02], [5.039, 7.69, 5.655], [5.3, 9.848, 13.482], [2.494, 4.329, 11.659], [8.563, 7.366, 13.26], [1.324, 0.78, 12.915], [3.127, 8.123, 12.632], [6.71, 7.757, 7.76], [0.316, 5.029, 7.665], [6.273, 10.26, 9.708], [9.528, 6.082, 12.892], [4.504, 6.445, 7.857], [2.979, 3.756, 7.56], [4.354, 10.322, 14.695], [2.635, 0.427, 10.793], [8.51, 4.029, 9.517], [4.164, 3.02, 8.384], [8.387, 5.5, 10.074], [6.512, 8.754, 13.797], [4.05, 3.232, 5.236], [1.68, 5.988, 9.779], [5.555, 2.891, 5.821], [6.939, 7.122, 13.82], [9.461, 0.794, 8.667], [3.743, 1.508, 8.793], [9.966, 0.881, 7.138], [4.799, 9.527, 9.483], [0.534, 10.145, 6.825], [2.902, 4.169, 5.969], [2.411, 9.718, 8.565], [6.74, 6.108, 9.856], [6.595, 4.036, 5.309], [6.963, 2.839, 14.183], [0.008, 2.388, 6.861], [4.284, 7.322, 18.477], [4.408, 9.095, 12.336], [3.197, 6.72, 11.727], [0.527, 6.249, 12.23], [0.559, 6.25, 8.676], [9.084, 4.483, 5.908], [5.494, 8.276, 18.049], [1.488, 8.949, 7.479], [4.761, 3.836, 9.644], [8.576, 0.774, 6.328], [6.12, 1.372, 5.646], [6.996, 5.216, 7.609], [7.029, 0.372, 6.582], [1.854, 5.782, 11.399], [2.605, 8.134, 6.593], [6.599, 0.377, 8.207], [6.583, 7.89, 6.136], [5.042, 10.642, 16.519], [5.149, 2.209, 19.434], [6.377, 5.771, 23.531], [1.458, 0.523, 21.725], [4.137, 3.914, 19.447], [2.569, 9.27, 22.007], [2.073, 7.854, 17.283], [9.235, 4.021, 21.526], [8.025, 2.297, 19.938], [1.472, 2.266, 18.064], [5.186, 8.5, 16.45], [9.024, 3.685, 18.828], [3.935, 2.273, 23.495], [0.542, 9.083, 17.303], [-0.018, 0.519, 23.112], [3.988, 0.524, 21.531], [9.183, 2.272, 23.486], [2.572, 2.272, 22.016], [7.819, 5.77, 22.003], [9.182, 5.775, 23.482], [6.378, 9.266, 23.531], [1.603, 2.251, 15.837], [1.126, 2.271, 23.539], [5.233, 0.517, 23.116], [3.985, 4.02, 21.532], [8.31, 9.428, 19.813], [0.516, 0.306, 18.258], [6.704, 4.018, 21.724], [2.46, 7.507, 19.336], [5.232, 7.518, 23.109], [0.075, 3.792, 17.344], [5.233, 4.019, 23.117], [7.821, 2.27, 22.008], [5.549, 2.088, 16.339], [2.995, 3.651, 17.803], [1.455, 4.021, 21.725], [9.313, 2.107, 14.923], [6.893, 7.456, 18.217], [9.232, 7.519, 21.52], [6.705, 0.519, 21.721], [2.166, 4.969, 15.3], [0.591, 3.188, 13.414], [0.506, 3.953, 15.318], [-0.02, 4.02, 23.114], [7.627, 2.118, 16.118], [2.569, 5.772, 22.009], [1.124, 5.773, 23.533], [9.236, 0.524, 21.524], [4.313, 2.927, 13.274], [3.983, 7.518, 21.525], [6.378, 2.267, 23.535], [4.028, 0.63, 19.474], [7.093, 10.62, 16.004], [5.636, 4.92, 18.738], [9.28, 0.771, 19.433], [9.242, 8.223, 17.308], [5.023, 5.201, 16.059], [2.814, 9.376, 19.914], [0.4, 7.945, 19.158], [-0.02, 7.52, 23.106], [5.444, 9.839, 18.548], [1.452, 7.521, 21.714], [3.935, 9.268, 23.481], [7.819, 9.269, 22.001], [6.588, 5.577, 17.196], [7.239, 6.823, 15.386], [6.703, 7.52, 21.714], [1.127, 9.267, 23.531], [8.942, 7.606, 19.264], [9.184, 9.271, 23.476], [3.933, 5.773, 23.486], [6.428, 3.257, 11.817], [7.802, 4.01, 17.073], [3.796, 3.335, 15.807], [8.913, 3.023, 12.9], [0.495, 0.988, 14.724], [8.577, 5.62, 19.36], [8.348, 8.96, 15.482], [10.462, 9.738, 15.49], [2.613, 2.131, 19.841], [0.025, 2.465, 19.483], [1.782, 8.785, 12.016], [8.674, 1.595, 17.703], [2.246, 2.608, 12.631], [4.779, 4.84, 11.746], [3.466, 6.808, 15.976], [6.863, 2.691, 9.692], [3.346, 0.776, 17.515], [5.975, 6.2, 12.977], [8.643, 5.32, 11.712], [2.697, 5.627, 19.914]]}, "run_times": ["melt and quench of 2 cells with the learned potential PET-MAD, 64 runs (163 atoms): 2,871 to 4,697 s each on 4 vCPUs (AMD EPYC).", "r²SCAN relaxation in VASP, 126 runs (163 atoms): 988 to 4,144 s each on 16 vCPUs (AMD EPYC, Intel Xeon).", "HSE06 single point in VASP, 4 runs (163 atoms): 1,244 to 1,640 s each on 16 vCPUs (AMD EPYC, Intel Xeon)."]}